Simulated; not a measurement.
{"film": "amorphous Ga–Zn oxide (Ga:Zn = 1:5)", "defect": "an oxygen vacancy", "method": "Plane-wave PAW DFT in VASP 6.6.1, with the potentials In_d, Ga_d_GW, Zn, O and H, at 450 eV, in a periodic amorphous cell of about 72 metal atoms, made self-consistent at the one k-point (¼, ¼, ¼). Each run begins with a rough one in PBEsol, which in a charged cell gives a BRMIX warning, as it starts from neutral atoms. Every run is a single point at a structure that r²SCAN relaxed in our DFT code, in a cell that a learned potential had quenched. A defect's structure is a minimum from a search about one site. It needn't be the lowest there, nor its charge the stable one. The cell has one defect for about 100 O, and a uniform background cancels any charge. Its O are matched to the perfect film's by the least movement, which also names any vacant site, and a distance from the defect is from the nearest of that site and its H. The O K edge is the absorption of X-rays by one O's 1s electron, in the dipole approximation, as the mean of three polarisations. The cell is made self-consistent, without spin, with a whole 1s electron or half of one taken from that O and from the cell, in the meta-GGA r²SCAN or LAK. With that density held, the empty levels are found at four special k-points. A line's energy is its level, plus the cost in total energy of the whole hole in the same functional, plus one constant for each method, which puts crystalline ZnO's highest peak at 537.6 eV, the median of seven published spectra, which span 1.1 eV. Lines are Gaussians, 1 eV wide at half height, and there are no vibrations or excitations of a second electron. Everything is for 528 to 548 eV. The edge is where the cross-section first reaches 0.25 Mb, the mean energy is weighted by it, and a peak is a maximum that stands out by 3% of the highest. An initial-state shift is the depth of r²SCAN's 1s level with no hole, less the mean in the perfect cell. For that, the levels of the half of the atoms that lie furthest from the defect are aligned with the perfect cell's. The O is the hydroxyl's, or at a vacancy the one within 4 Å whose level the vacancy changes most, up or down. It's compared with the O at the same site of the perfect film. A film's spectrum would be the mean over all its O. The initial-state shifts aren't corrected for the charged defect's periodic images or background. In, Ga and Zn count as bonded to O within 2.65, 2.35 and 2.5 Å, and to H within 2.45, 2.2 and 2.25, and H to O within 1.3.", "film's_making": "The film is modelled by 7 cubic, periodic and stoichiometric cells of 150 atoms, with no surface and no hydrogen of their own. A learned potential cooled each from a melt, at 30 K/ps from 1,900 to 700 K, at no pressure. Most compositions were cooled more slowly, but those like this one then tend to crystallise. 1 more of this film's cells was dropped for beginning to crystallise. r²SCAN relaxed the cells to zero pressure, though a cube keeps a shear stress of about 1 GPa, and aged them: it put a vacancy (neutral, and +2) or a proton at each O, or a hydride beside each metal atom, relaxed, undid that and relaxed again, and kept any form that was over 0.04 eV lower with no O–O or metal–metal bond. A wider search can still find lower ones. A sputtered or ALD film isn't made so, and its structure may differ.", "known_errors": "At three sites in r²SCAN with a whole hole, a 3×3×3 mesh in place of the four k-points changed the cross-section by 1% on average, and moved the edge and peaks by at most 0.1 eV, though a faint peak can come or go. No larger cell was tried, and no second code has repeated a spectrum.", "lab_check": "Six measured peaks of crystalline β-Ga₂O₃, In₂O₃ and Mg(OH)₂ were compared with our nearest ones. On the scale that we had fixed beforehand, from the highest peaks of ZnO and MgO, r²SCAN's with a whole hole were 1.0 eV off on average, or 30% of the peaks' spacing, which misses our bar of 15%. That matched different peaks of MgO, so after seeing the spectra we set the scale here on ZnO alone. On it the miss is 0.5 eV (15%) with a whole hole in either functional, which is no fresh test. Half a hole does as well on the oxides, but gives no separate first peak in the hydroxide. The heights weren't checked, and we found no measured spectrum of a film like these or of a defect.", "series": "O K edges: oxygen vacancies in amorphous Ga–Zn oxide (Ga:Zn = 1:5)", "cell": {"name": "cell 4, site 141", "atoms_with_no_defect": "Ga12 Zn60 O78", "side_Å": 12.46, "film's_density_g/cm³": 5.27}, "charge": "+2", "metals_about_the_vacant_site_in_the_perfect_film": "GaZn2", "atoms_within_4_Å_of_the_defect_or_described_below,_by_their_numbers_in_this_cell,_xyz_in_Å": "the vacant site: 0.00 0.00 0.00; Zn 67: -1.08 -1.42 0.18; Zn 60: 1.20 0.26 1.31; O 146: 0.04 -1.11 1.65; O 139: 2.15 1.30 0.10; O 122: -1.58 1.97 0.52; O 86: -0.98 -2.10 -1.57; Ga 3: -1.85 1.87 -1.28; O 90: -2.84 -0.87 0.59; Zn 68: 1.17 2.85 -0.60; O 89: -0.26 2.44 -2.03; O 140: -1.97 0.57 -2.66; Zn 56: -0.91 -0.70 3.28; Zn 47: 0.50 -1.80 -2.94; Zn 12: -3.02 0.86 1.55; O 147: 1.03 0.01 -3.41; Ga 11: -0.30 1.21 -3.60; O 145: 2.32 0.77 2.92; Zn 51: -2.25 -1.46 -2.95", "O": "atom 140", "is": "the most changed O within 4 Å", "neighbours_(and_how_many_O_each_metal_has)": "Ga at 1.90 Å (4 O), Ga at 2.02 Å (5 O), Zn at 2.06 Å (4 O), Zn at 2.12 Å (4 O)", "from_the_defect_Å": 3.36, "in_the_perfect_film": "Ga at 1.81 Å (4 O), Zn at 1.93 Å (4 O), Zn at 1.96 Å (4 O)", "moved_from_there_Å": 0.74, "initial-state_shift_in_r²SCAN_eV": 0.51, "of_which_the_change_from_the_perfect_film_eV": 0.92, "absorption_in_the_perfect_film": {"cross-section_in_Mb_at_every_0.5_eV_from_528_eV": {"r²SCAN, whole hole": "0.00 0.00 0.00 0.00 0.00 0.01 0.03 0.08 0.19 0.35 0.55 0.76 0.93 0.96 0.91 0.93 0.87 0.83 0.89 0.92 0.83 0.72 0.65 0.59 0.49 0.42 0.40 0.39 0.40 0.40 0.37 0.37 0.39 0.43 0.44 0.41 0.38 0.37 0.39 0.37 0.35", "r²SCAN, half a hole": "0.00 0.00 0.00 0.00 0.01 0.03 0.06 0.13 0.22 0.32 0.44 0.61 0.80 0.87 0.94 0.94 0.90 1.00 1.16 1.13 1.00 0.92 0.87 0.77 0.64 0.57 0.53 0.53 0.52 0.46 0.45 0.47 0.50 0.53 0.50 0.46 0.44 0.46 0.44 0.40 0.41", "LAK, whole hole": "0.00 0.00 0.00 0.00 0.00 0.01 0.04 0.09 0.20 0.35 0.54 0.74 0.93 0.97 0.93 0.92 0.84 0.82 0.88 0.87 0.78 0.70 0.64 0.57 0.47 0.40 0.38 0.37 0.38 0.38 0.36 0.36 0.38 0.41 0.42 0.40 0.38 0.37 0.39 0.37 0.34"}, "peaks_in_eV_(and_Mb)": {"r²SCAN, whole hole": "534.3 (0.97), 537.4 (0.93), 544.8 (0.45)", "r²SCAN, half a hole": "535.3 (0.96), 537.2 (1.18), 544.5 (0.53)", "LAK, whole hole": "534.3 (0.98), 537.2 (0.90), 544.8 (0.43)"}, "edge_eV": {"r²SCAN, whole hole": 532.2, "r²SCAN, half a hole": 532.14, "LAK, whole hole": 532.17}, "mean_energy_eV": {"r²SCAN, whole hole": 538.73, "r²SCAN, half a hole": 539.05, "LAK, whole hole": 538.69}}, "absorption_with_the_defect": {"cross-section_in_Mb_at_every_0.5_eV_from_528_eV": {"r²SCAN, whole hole": "0.00 0.00 0.00 0.00 0.00 0.00 0.01 0.06 0.19 0.42 0.75 1.03 1.10 0.97 0.78 0.66 0.70 0.80 0.83 0.78 0.75 0.75 0.79 0.82 0.72 0.60 0.58 0.57 0.52 0.48 0.43 0.40 0.36 0.34 0.32 0.32 0.30 0.30 0.31 0.30 0.30", "r²SCAN, half a hole": "0.00 0.00 0.00 0.00 0.00 0.01 0.03 0.09 0.21 0.40 0.65 0.92 1.12 1.08 0.82 0.72 0.77 0.87 0.93 0.93 0.91 0.90 0.97 0.96 0.87 0.79 0.78 0.76 0.70 0.63 0.58 0.51 0.47 0.44 0.41 0.38 0.36 0.36 0.35 0.35 0.35", "LAK, whole hole": "0.00 0.00 0.00 0.00 0.00 0.00 0.02 0.09 0.23 0.47 0.77 1.00 1.04 0.92 0.74 0.63 0.69 0.78 0.81 0.76 0.71 0.71 0.75 0.77 0.69 0.58 0.56 0.56 0.53 0.48 0.42 0.38 0.35 0.33 0.32 0.31 0.30 0.30 0.30 0.30 0.30"}, "peaks_in_eV_(and_Mb)": {"r²SCAN, whole hole": "533.8 (1.10), 536.9 (0.83), 539.3 (0.82)", "r²SCAN, half a hole": "534.2 (1.15), 537.1 (0.94), 539.2 (0.98)", "LAK, whole hole": "533.8 (1.05), 536.9 (0.81), 539.4 (0.78)"}, "edge_eV": {"r²SCAN, whole hole": 532.16, "r²SCAN, half a hole": 532.13, "LAK, whole hole": 532.06}, "mean_energy_eV": {"r²SCAN, whole hole": 538.57, "r²SCAN, half a hole": 538.91, "LAK, whole hole": 538.54}}, "change_from_the_perfect_film_eV": {"edge": {"r²SCAN, whole hole": -0.03, "r²SCAN, half a hole": -0.01, "LAK, whole hole": -0.11}, "mean energy": {"r²SCAN, whole hole": -0.16, "r²SCAN, half a hole": -0.14, "LAK, whole hole": -0.15}}, "run_times": ["r²SCAN ground state, with core levels and field gradients, in VASP, 2 runs (149 to 150 atoms): 472 to 489 s each on 16 vCPUs (AMD EPYC, Intel Xeon).", "r²SCAN single point with a core hole, and its absorption at that density, in VASP, 2 runs (149 to 150 atoms): 938 to 1,755 s each on 16 vCPUs (AMD EPYC, Intel Xeon).", "r²SCAN single point with half a core hole, and its absorption at that density, in VASP, 2 runs (149 to 150 atoms): 1,705 to 2,148 s each on 16 vCPUs (AMD EPYC).", "LAK single point with a core hole, and its absorption at that density, in VASP, 2 runs (149 to 150 atoms): 1,601 to 2,053 s each on 16 vCPUs (AMD EPYC).", "LAK ground state, with core levels and field gradients, in VASP, 2 runs (149 to 150 atoms): 646 to 1,594 s each on 16 vCPUs (Intel Xeon)."]}